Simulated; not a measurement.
{"formula": "C6H18Cl4N2Pd", "space_group": "P-1", "property": "spin–orbit splittings at the band edges", "method": {"name": "r²SCAN with spin–orbit coupling", "program": "dft", "known_error": "In our tests on 11 semiconductors with no atom heavier than tellurium, r²SCAN's split-off energies were typically 5% under the measured ones (in Carrier and Wei, arXiv:cond-mat/0403409), while its gaps are usually too narrow, and its spin splittings have had only one test against measurement (Sakano et al., arXiv:1205.3005)."}, "notes": ["The bands, and so the gap, were made self-consistent with spin–orbit coupling, with no atom moved.", "The crystal has an inversion, which with time reversal keeps every level twofold, so no band's spins are split.", "Coordinates of k are in the reciprocal axes of the conventional cell."], "caution": "The crystal's structure or ground state is in some doubt; see the notes after the results.", "values": {"r²SCAN_gap_without_the_coupling_eV": 1.6, "r²SCAN_gap_with_the_coupling_eV": 1.57, "valence_top_at": "near k = (−0.2, 0.22, 0.04)", "conduction_bottom_at": "zone-boundary point k = (0.5, 0, 0)", "valence_spin_splitting_meV": 0, "valence_spin_splitting_coefficient_α_eV_Å": 0, "conduction_spin_splitting_meV": 0, "conduction_spin_splitting_coefficient_α_eV_Å": 0}, "structure": {"cell": {"a": 7.028, "b": 8.045, "c": 11.647, "alpha": 69.62, "beta": 86.24, "gamma": 89.11}, "sites": [["N", "2i", 0.0161, 0.5512, 0.8102], ["N", "2i", 0.4818, 0.8682, 0.1676], ["H", "2i", 0.0619, 0.415, 0.1229], ["H", "2i", 0.0424, 0.5627, 0.1943], ["H", "2i", 0.1026, 0.8072, 0.7038], ["H", "2i", 0.1191, 0.557, 0.3784], ["H", "2i", 0.1301, 0.2513, 0.3196], ["H", "2i", 0.1527, 0.5211, 0.8371], ["H", "2i", 0.1381, 0.7691, 0.5081], ["H", "2i", 0.1587, 0.3658, 0.505], ["H", "2i", 0.2252, 0.5721, 0.6115], ["H", "2i", 0.3074, 0.0694, 0.5321], ["H", "2i", 0.3287, 0.2143, 0.694], ["H", "2i", 0.313, 0.9847, 0.3454], ["H", "2i", 0.3392, 0.8953, 0.156], ["H", "2i", 0.4378, 0.0207, 0.8829], ["H", "2i", 0.4844, 0.2332, 0.8645], ["H", "2i", 0.4372, 0.6962, 0.3488], ["H", "2i", 0.4694, 0.9094, 0.7183], ["H", "2i", 0.4908, 0.7987, 0.5352], ["Pd", "1a", 0, 0, 0], ["Pd", "1e", 0.5, 0.5, 0], ["C", "2i", 0.017, 0.7035, 0.6913], ["C", "2i", 0.0472, 0.4556, 0.4576], ["C", "2i", 0.0949, 0.6489, 0.585], ["C", "2i", 0.4641, 0.069, 0.5271], ["C", "2i", 0.4801, 0.1835, 0.7005], ["C", "2i", 0.4679, 0.9664, 0.3454], ["Cl", "2i", 0.0213, 0.8529, 0.2104], ["Cl", "2i", 0.2208, 0.8055, 0.9596], ["Cl", "2i", 0.2699, 0.2807, 0.0335], ["Cl", "2i", 0.4922, 0.4514, 0.2101]], "relaxed_in": "r²SCAN+rVV10", "starting_structure": "a measured one from the Crystallography Open Database"}, "ground_state": {"method": "r²SCAN+rVV10", "program": "dft", "energy_above_hull_meV_per_atom": 46, "magnetic_order": "none"}, "notes_on_the_results": {"notes": ["Without the coupling, neither edge is a threefold level that lies clear of the other bands, so no split-off energy is given.", "The remaining notes are on the crystal's structure and ground state.", "Its volume ends 5% smaller than in the measured structure from which it began. The calculation leaves out thermal and zero-point expansion.", "In our tests on crystals of molecules, so narrow a gap in r²SCAN+rVV10 was typically 25 to 40% narrower than HSE06's."]}, "run_times": {"this_property": ["r²SCAN single point, 2 runs (62 atoms): 5 s (18 k-points) and 13 s (72 k-points) on 16 vCPUs (AMD EPYC).", "r²SCAN single point with band energies, 3 runs (62 atoms, 18 k-points): from 15 s (bands at 15 k-points) to 48 s (bands at 61 k-points) on 16 vCPUs, summing to 84 s.", "r²SCAN+SOC single point with band energies (62 atoms, 18 k-points, with a search for the band edges over many further k-points): 40 s on 16 vCPUs (Intel Xeon).", "Together these used 38 vCPU-minutes."]}}